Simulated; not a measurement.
{"conductor": "W (bcc)", "boundary": "Σ53 (6-41)[11-2] symmetric tilt boundary", "disorientation_deg": 27.5, "series": ["The resistance of grain boundaries in W (bcc): symmetric tilt about [11-2]", "The resistance of the Σ53 (6-41)[11-2] symmetric tilt boundary in cubic conductors"], "method": "Landauer transmission at zero bias between two semi-infinite perfect crystals, from plane-wave PAW DFT in our DFT code, in r²SCAN, PBEsol, LAK (the meta-GGA of Lebeda, Aschebrock and Kümmel) and PBEsol+SOC (with spin–orbit coupling), all on one structure. The junction's potential comes from a slab of 224 atoms, with about 15 Å or more of each crystal, k-points that span 38 Å or more, a Gaussian smearing of 0.1 eV and no search for lower electronic states. Each crystal's potential comes from a bulk run of its own. The plane waves fade out smoothly around 330 eV in r²SCAN, 330 eV in PBEsol, 570 eV in LAK and 330 eV in PBEsol+SOC. The conductance per area, G, is averaged over the electrons' energies at 300 K, with the atoms at rest, and is summed over 473 inequivalent k-points in r²SCAN, which the program refined. With G₁ and G₂ the perfect crystals' ballistic conductances, the specific resistance is 1/G − (1/G₁ + 1/G₂)/2, a formula that takes the arriving electrons' directions to be randomised. 1 fΩ m² is 10⁻¹⁵ Ω m². In r²SCAN, PBEsol, LAK and PBEsol+SOC we left out the program's second self-consistent run, at 300 K and on refined k-points.", "structure_found_by": "The clean boundary is flat, ordered and at 0 K. 1,090 trials on interatomic potentials, ranked by the learned potential PET-MAD, proposed its forms. r²SCAN relaxed the best in a periodic bicrystal, whose boundaries are about 13 Å apart, and this is the lowest that ended soundly, or the simplest that ties with it. It was then set between two perfect crystals at r²SCAN's lattice, which were held at the offset of that bicrystal's grains, and r²SCAN relaxed the 19 Å between them again, in a slab with about 7 Å or more of each.", "tests": "On 15 ordered grain boundaries in 11 conductors, 25 Å of each crystal in the slab changed the resistance by at most 0.5%. Relaxing a region about 10 Å thicker around each of those boundaries changed its resistance by at most 2%. As a second code, SIESTA with TBtrans repeated 200 of our smaller ordered boundaries in PBEsol, on the same structures and by the same formula. Of those, 95 had a guest, and 183 were drawn at random. It gave no result on 2 more. Our DFT code's whole resistance differed from SIESTA's by a median 1.3%, and by at most 20%.", "lab_check": "This method missed its lab check. As a share of what measured polycrystals show for each boundary crossed, which is itself uncertain by up to twofold, the median resistance of clean coincidence boundaries was about 90% in Al, 20% in Cu and 20% in Ni. Against less certain measurements it was about 50% in Au and 80% in Mo. Aluminium's coherent twin resisted 9 times as much as in its one measurement, in each of two programs. Earlier studies by this method missed too, as real boundaries in bulk metals resisted more than the calculated ones.", "doubts": ["Some of these results are doubtful; see the notes after them."], "results": {"r²SCAN": {"specific_resistance_fOhm_m2": 1.3, "conductance_per_fOhm_m2": 0.399, "perfect_crystal's_ballistic_conductance_per_fOhm_m2": 0.831, "percent_of_channels_reflected": 52.0, "program's_estimate_of_the_k_sum's_error_in_the_conductance_percent": 0.7}, "PBEsol": {"specific_resistance_fOhm_m2": 1.2, "conductance_per_fOhm_m2": 0.4367, "perfect_crystal's_ballistic_conductance_per_fOhm_m2": 0.914, "percent_of_channels_reflected": 52.2, "program's_estimate_of_the_k_sum's_error_in_the_conductance_percent": 0.8}, "LAK": {"specific_resistance_fOhm_m2": 1.54, "conductance_per_fOhm_m2": 0.3427, "perfect_crystal's_ballistic_conductance_per_fOhm_m2": 0.725, "percent_of_channels_reflected": 52.8, "program's_estimate_of_the_k_sum's_error_in_the_conductance_percent": 0.7}, "PBEsol+SOC": {"specific_resistance_fOhm_m2": 1.42, "conductance_per_fOhm_m2": 0.368, "perfect_crystal's_ballistic_conductance_per_fOhm_m2": 0.774, "percent_of_channels_reflected": 52.4, "program's_estimate_of_the_k_sum's_error_in_the_conductance_percent": 0.9}}, "range_across_methods_as_percent_of_their_mean": 25.1, "resistivity_that_one_such_boundary_across_a_line_every_10_nm_would_add_uOhm_cm": {"r²SCAN": 13.0, "PBEsol": 12.0, "LAK": 15.4, "PBEsol+SOC": 14.2}, "copper_calculated_likewise": {"boundary": "Σ5 (210)[001] symmetric tilt boundary", "specific_resistance_fOhm_m2": {"r²SCAN": 0.142, "PBEsol": 0.14, "LAK": 0.146}, "this_boundary's_over_that": {"r²SCAN": 9.2, "PBEsol": 8.6, "LAK": 11}}, "the_boundary": {"about": "In r²SCAN, for the clean boundary in the periodic bicrystal. A bond joins atoms within 3.83 Å. An atom is disturbed if its neighbours lie, as a root mean square, over a tenth of the shortest bond from their places in either grain.", "lattice_constants_A": [3.169, 3.169, 3.169], "energy_J_m2": 2.862, "excess_volume_A3_per_A2": 0.34, "repeat's_area_A2": 73.1, "the_boundary's_plane_is": "no mirror or glide plane", "disturbed_atoms_per_nm2": 32.8, "net_bonds_missing_per_nm2": 9.6, "shortest_distances_A": {"bicrystal": {"W–W": 2.43}, "bulk": {"W–W": 2.74}}}, "its_electrons": {"method": "r²SCAN", "percent_reflected_at_0.15_eV_below_the_Fermi_level_at_it_and_0.15_eV_above": [49, 52, 56], "least_and_most_Bader_charge_e": {"between_the_crystals": {"W": [-0.2, 0.12]}, "in_the_lower_crystal": {"W": 0.02}}}, "structure": {"repeat_in_the_plane_A": [[7.7624, 0.0, 0.0], [-1.2937, 9.4185, 0.0]], "lower_crystal": {"fills_the_heights_below_A": 3.361, "vectors_A": [[-7.7624, 0.0, 0.0], [1.2937, -9.4185, 0.0], [2.5875, 0.8885, 0.2176]], "atoms_A": [["W", 6.076, 6.89, 6.517]]}, "atoms_between_A": [["W", -0.398, 3.868, 3.466], ["W", 2.191, 4.755, 3.683], ["W", 4.783, 5.645, 3.899], ["W", -0.387, 6.534, 4.12], ["W", 2.201, 7.422, 4.338], ["W", 4.788, 8.311, 4.559], ["W", -0.386, 9.197, 4.775], ["W", 3.494, 0.666, 4.995], ["W", 6.08, 1.553, 5.213], ["W", 0.907, 2.436, 5.434], ["W", 3.494, 3.327, 5.644], ["W", 6.081, 4.215, 5.86], ["W", 0.908, 5.104, 6.068], ["W", 3.489, 5.998, 6.288], ["W", 6.079, 6.89, 6.506], ["W", 0.915, 7.783, 6.735], ["W", 3.489, 8.677, 6.966], ["W", 7.369, 0.138, 7.178], ["W", 2.189, 1.021, 7.4], ["W", 4.767, 1.901, 7.615], ["W", 7.365, 2.786, 7.825], ["W", 2.196, 3.677, 8.032], ["W", 4.766, 4.564, 8.239], ["W", -0.392, 5.464, 8.442], ["W", 2.195, 6.358, 8.686], ["W", 4.781, 7.253, 8.868], ["W", -0.337, 8.139, 9.104], ["W", 2.211, 9.037, 9.422], ["W", 6.077, 0.517, 9.609], ["W", 0.898, 1.366, 9.838], ["W", 3.452, 2.239, 10.028], ["W", 6.042, 3.134, 10.18], ["W", 0.894, 4.042, 10.36], ["W", 3.429, 4.962, 10.621], ["W", 6.028, 5.838, 10.743], ["W", 1.015, 6.729, 11.156], ["W", 3.628, 7.594, 11.269], ["W", 6.246, 8.426, 11.345], ["W", 2.222, -0.011, 11.994], ["W", 4.762, 0.878, 12.113], ["W", 2.027, 2.728, 12.43], ["W", 7.264, 1.807, 12.434], ["W", 4.625, 3.592, 12.443], ["W", -0.469, 4.573, 12.484], ["W", 5.429, 8.69, 13.624], ["W", 2.778, 7.773, 13.675], ["W", 0.223, 6.941, 13.753], ["W", 5.501, 5.975, 14.022], ["W", 2.98, 5.074, 14.132], ["W", 0.528, 4.063, 14.642], ["W", 5.687, 3.213, 14.739], ["W", 3.066, 2.322, 14.85], ["W", 0.472, 1.41, 15.038], ["W", 5.517, 0.611, 15.382], ["W", 1.628, 9.126, 15.545], ["W", -0.928, 8.228, 15.825], ["W", 4.222, 7.326, 16.016], ["W", 1.659, 6.431, 16.206], ["W", 6.846, 5.564, 16.433], ["W", 4.275, 4.668, 16.612], ["W", 1.735, 3.764, 16.883], ["W", 6.881, 2.877, 17.095], ["W", 4.274, 2.0, 17.294], ["W", 1.685, 1.101, 17.514], ["W", 6.856, 0.222, 17.738], ["W", 2.968, 8.749, 17.953], ["W", 0.39, 7.856, 18.174], ["W", 5.552, 6.966, 18.39], ["W", 2.971, 6.079, 18.606], ["W", 0.39, 5.19, 18.832], ["W", 5.568, 4.306, 19.035], ["W", 2.991, 3.418, 19.261], ["W", 0.399, 2.525, 19.476], ["W", 5.569, 1.638, 19.698], ["W", 2.983, 0.749, 19.914], ["W", -0.896, 9.277, 20.136], ["W", 4.28, 8.39, 20.346], ["W", 1.692, 7.5, 20.563], ["W", -0.896, 6.61, 20.781], ["W", 4.278, 5.724, 21.002], ["W", 1.692, 4.836, 21.221], ["W", 6.866, 3.946, 21.438], ["W", 4.278, 3.06, 21.653], ["W", 1.689, 2.173, 21.874], ["W", 6.86, 1.285, 22.091], ["W", 4.269, 0.396, 22.309]], "upper_crystal": {"fills_the_heights_above_A": 22.415, "vectors_A": [[7.7624, 0.0, 0.0], [-1.2937, 9.4185, 0.0], [-2.5875, -0.8885, 0.2176]], "atoms_A": [["W", 0.392, 2.529, 19.477]]}}, "notes_on_the_results": {"doubts": ["In the transmission's longer slab r²SCAN leaves a force of 0.11 eV/Å on a relaxed atom."]}, "run_times": ["r²SCAN relaxation between two leads, in our DFT code (150 atoms): 23 s on one H100.", "r²SCAN transmission in our DFT code (224 atoms): 404 s on one H100.", "PBEsol transmission in our DFT code (224 atoms): 401 s on one H100.", "LAK transmission in our DFT code (224 atoms): 518 s on one H100.", "PBEsol+SOC transmission in our DFT code (224 atoms): 3,164 s on one H100."]}